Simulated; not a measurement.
{"formula": "Cd4BeSe5", "space_group": "I-4", "property": "electronic permittivity and Born charges", "method": {"name": "HSE06 perturbation theory, with the ions held, on the structure from r²SCAN+rVV10", "program": "dft", "known_error": "In our tests of HSE06 on 19 crystals without moments, the electronic permittivity was typically 2% from the measured one, and at worst 35% too low."}, "notes": ["The indices and the reflectance, at normal incidence, hold well below the gap and above the vibrations, and the polarisability is by Clausius and Mossotti's relation. A single permittivity is a mean over directions, and the single index and the reflectance follow from the mean electronic permittivity. The principal indices are listed lowest first, and the birefringence is their spread.", "Tensors have x along a and y in the plane of a and b, and a Born tensor is that of the atom at its site's listed position, with a row for each direction of the field. An element's sites are numbered in the structure's order.", "The structure's stability wasn't tested in HSE06.", "The remaining notes are on the crystal's structure and ground state.", "The gap in r²SCAN+rVV10 is typically 20 to 30% too narrow, by our tests."], "caution": "Some of these results are doubtful; see the notes after them.", "structure": {"cell": {"a": 9.291, "c": 5.929}, "sites": [["Cd", "8g", 0.1036, 0.2903, 0.4995], ["Be", "2a", 0, 0, 0], ["Se", "2c", 0, 0.5, 0.25], ["Se", "8g", 0.085, 0.8198, 0.7844]], "relaxed_in": "r²SCAN+rVV10", "starting_structure": "a calculated one, made by putting other elements into a structure from the Materials Project or the Crystallography Open Database and relaxing it with the learned potential PET-OMat"}, "values": {"electronic_permittivity": 6.07, "refractive_index": 2.46, "principal_refractive_indices": [2.461, 2.461, 2.468], "birefringence": 0.007, "reflectance_below_the_gap": 0.179, "electronic_polarisability_Å3_per_formula_unit": 38.4, "electronic_permittivity_tensor": [[6.06, 0, 0], [0, 6.06, 0], [0, 0, 6.09]], "born_charges_e": [{"site": "Cd", "mean": 2.2, "tensor": [[2.12, 0.11, -0.07], [0.08, 2.26, -0.04], [0.11, 0, 2.22]]}, {"site": "Be", "mean": 1.77, "tensor": [[1.78, -0.05, 0], [0.05, 1.78, 0], [0, 0, 1.75]]}, {"site": "Se1", "mean": -2.16, "tensor": [[-2.2, 0.07, 0], [-0.07, -2.2, 0], [0, 0, -2.08]]}, {"site": "Se2", "mean": -2.1, "tensor": [[-2.0, 0.16, 0.1], [0.2, -2.17, -0.16], [0.05, -0.22, -2.14]]}]}, "ground_state": {"method": "r²SCAN+rVV10", "program": "dft", "energy_above_hull_meV_per_atom": 15, "magnetic_order": "none"}, "notes_on_the_results": {"notes": ["The DFT code puts the error of ε∞ from its k-points at 0.25, or 4.1% of its mean, which is within the 5% that we allow.", "Where the gap without exact exchange is narrow or closed, as it is here, HSE06's electronic permittivity can be far off."]}, "run_times": {"this_property": ["HSE06 single point (10 atoms, 32 k-points): 24 s on 16 vCPUs (AMD EPYC).", "HSE06 DFPT permittivity and Born charges with their ground state (10 atoms, 32 k-points, 192-point k-mesh for the field's response in a reduced basis, 2×2×2 k-mesh for the exact exchange in that response): 23 min on 32 vCPUs (Intel Xeon).", "Together these used 13 vCPU-hours."]}}